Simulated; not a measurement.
{"property": "XPS core-level shifts at a defect", "host": "β-Si₃N₄", "formula": "Si3N4", "space_group": "P6_3/m", "defect": "S on a site of N", "symbol": "S_N(+1)", "charge": 1, "series": ["Core-level shifts of the host's atoms around a guest on a site of N in β-Si₃N₄"], "method": "Every value is calculated by DFT, and not measured, in the plane-wave PAW program VASP 6.6.1. The cell has 168 sites, on a lattice from r²SCAN in our DFT code, with one mean-value k-point, a cutoff of 410 eV and the PAW files N, S_GW and Si_GW. The start is the lowest state of this charge in an earlier search of many sites, shapes and spins, in r²SCAN and HSE06. Its relaxation is in the meta-GGA r²SCAN, as a closed shell. That state's bonds, charges and core levels are used to choose at most three atoms, within 5.5 Å of the defect. On that structure, r²SCAN, the screened hybrid HSE06 and the GGA PBEsol give each one's binding energy as the difference of two total energies (ΔSCF), without and with a whole core hole. Its electron leaves the cell, the valence electrons relax, and the atoms and the other core electrons are held. The hole has no spin, and there is no spin–orbit coupling. Such an energy holds a constant of the PAW file, so only its shift is given, from a reference in the same supercell. Our own code aligns each cell with the perfect one by its far atoms' core levels, and takes out the potential of a charged defect's images, as Kumagai and Oba's point charges (Phys. Rev. B 89, 195205) in the crystal's calculated static permittivity. Bader charges are from critic2, with the smooth valence density summed in the whole density's basins, so they can differ from all-electron ones. The warm-ups start from neutral atoms' density, which in a charged cell draws a harmless warning from VASP's mixer (BRMIX).", "definitions": "A positive shift is to a higher binding energy. It's that between two peaks of one sample, with one Fermi level, in the limit of few defects. A defect that moves the Fermi level also moves all the peaks together, which isn't counted. A charged defect's own potential is counted, with no screening by free carriers or by a nearby defect of the other sign. The initial-state part is from the Kohn–Sham core level in the ground state, and the screening part is the rest, which is negative where the electrons screen the hole better than at the reference. The final state is the one that an SCF with a closed shell reached, and there are no satellites, widths or intensities. Few atoms lie beside a dilute defect, so a shift doesn't show that its peak could be seen. A small v is a vacancy.", "lab_check": "This method missed its lab check, whose mark was a mean miss of 25%. On 36 shifts of a host's atom with one or two known bonds changed, r²SCAN's mean miss was 0.63 eV, or 56% of the measured shifts' mean size (59% in HSE06 and 52% in PBEsol). Of the 34 that were measured at 0.3 eV or more, it gave 33 the right sign and 1 almost no shift, but it gave the smaller shift of Si–H in silicon the wrong sign. All are lines of O, C, Si, Ge or As, so no metal's line was checked, and none was measured at a lone defect in a bulk crystal. They are of the same bond at a surface, at an interface or in a film, where its strain, screening and charge differ. Our shift was too large in 13 of the 14 where our defect was charged (mostly O–H), and too small in 15 of the 22 where it was neutral. On 6 shifts between two forms of a guest, mostly in heavily doped or implanted samples, r²SCAN's mean miss was 2.55 eV (89%), with every sign right. Most of that miss is from two shifts in SiO₂ between forms of opposite charge, which it made about 2.5 times too large.", "known_error": "In our tests in r²SCAN, a cell about twice as large moved 35 shifts at 16 charged defects by a mean 0.02 eV (1.5% of their mean size) and at most 0.08, and 12 shifts at 6 neutral ones by a mean 0.04 eV (6%) and at most 0.15, at a deep defect in silicon. A cutoff of 600 eV with harder PAW files for the light elements moved 20 shifts by a mean 0.01 eV (0.7%). Like atoms' core levels in the perfect cells differ by up to 0.04 eV, and mostly by under 0.01, so a shift of under 0.1 eV means little. Searching 47 defects again, with three times the random moves, found a state that was over 0.1 eV lower at 5 of their 154 stable charges (3%), all in oxides.", "notes": ["S's own line isn't given, as this defect is the reference for S's other forms in this crystal.", "In our tests on a few gas molecules, the frozen core of this PAW file for Si made Si 2p shifts about 10% larger than all-electron ΔSCF's in PySCF with bonds to F or Cl, and about 20% with bonds to O."], "lines": [{"line": "Si 2p", "atom": "Si2", "which": "the Si whose bonds the defect changes most, or one of several such, which is on or near a site of its own, 2.1 Å from the nearest part of the defect", "neighbours_in_r²SCAN": "3 N at 1.69 to 1.70 Å and 1 S at 2.10 Å", "Bader_charge_in_r²SCAN_e": 3.03, "against": "the line of Si in the perfect crystal", "shift_eV": {"r²SCAN": 0.64, "HSE06": 0.68, "PBEsol": 0.62}, "agreement_between_methods": "The three methods agree on the sign. They span 0.06 eV, or 9% of their mean size.", "parts_in_r²SCAN_eV": {"initial_state": 0.78, "screening": -0.14}, "alignment_and_images_included_in_r²SCAN_eV": 0.5, "reference_sites_in_r²SCAN": [{"neighbours": "4 N at 1.73 to 1.74 Å", "Bader_charge_e": 3.08}]}, {"line": "N 1s", "atom": "N7", "which": "of the N at and around the defect, the one with the largest initial-state shift, which is on or near a site of its own, 2.9 Å from the nearest part of the defect", "neighbours_in_r²SCAN": "3 Si at 1.69 to 1.74 Å", "Bader_charge_in_r²SCAN_e": -2.31, "against": "the line of N on the same kind of site in the perfect crystal", "shift_eV": {"r²SCAN": 0.66, "HSE06": 0.66, "PBEsol": 0.64}, "shift_from_the_mean_line_of_all_its_sites_eV": {"r²SCAN": 0.76, "HSE06": 0.76, "PBEsol": 0.73}, "agreement_between_methods": "The three methods agree on the sign. They span 0.02 eV, or 3% of their mean size.", "parts_in_r²SCAN_eV": {"initial_state": 0.68, "screening": -0.02}, "alignment_and_images_included_in_r²SCAN_eV": 0.49, "reference_sites_in_r²SCAN": [{"is_this_atom's": true, "share": 0.75, "neighbours": "3 Si at 1.73 to 1.74 Å", "Bader_charge_e": -2.31, "shift_from_the_mean_eV": 0.1}, {"share": 0.25, "neighbours": "3 Si at 1.73 Å", "Bader_charge_e": -2.31, "shift_from_the_mean_eV": -0.3}]}], "structure_in_r²SCAN": {"shape": "One S lies on a 3-fold site of N, with 3 Si at 2.10 Å. The site of N that holds S is of kind 2 of 2, which has 3 Si at 1.73 Å in the perfect crystal.", "largest_force_eV_per_Å": 0.02, "triplet_above_the_closed_shell_at_this_structure_and_k_point_eV": 5.09, "nearest_and_most_shifted_atoms": {"columns": "atom, x, y and z (Å from the defect's middle), Bader charge (e), and initial-state shift (eV; N 1s and Si 2p) from its own site in the perfect crystal, or for one of the defect's own atoms from its reference", "rows": ["S1 0.000 0.000 0.000 -1.56 –", "Si2 -0.225 -2.083 0.000 +3.03 +0.78", "Si3 -1.692 1.236 0.001 +3.03 +0.77", "Si4 1.916 0.849 0.001 +3.03 +0.77", "N5 0.000 0.001 -2.889 -2.30 +0.63", "N6 0.000 0.001 2.889 -2.30 +0.63", "N7 1.407 -2.529 0.001 -2.31 +0.68", "N8 1.486 2.485 0.001 -2.31 +0.68", "N9 -2.895 0.046 0.001 -2.31 +0.68", "N10 -1.516 2.053 -1.480 -2.30 +0.67", "N11 2.536 0.289 -1.481 -2.30 +0.68", "N12 -1.019 -2.340 -1.481 -2.31 +0.68", "N13 2.536 0.289 1.482 -2.31 +0.67", "N14 -1.019 -2.340 1.482 -2.31 +0.67", "N15 -1.516 2.053 1.482 -2.31 +0.67", "Si16 -0.206 -1.730 -2.907 +3.08 +0.58"]}, "primitive_cell_Å": ["0.0000 0.0000 -2.9061", "3.8027 -6.5865 0.0000", "-7.6055 0.0000 0.0000"], "supercell_matrix": [[0, 2, 1], [0, 1, -1], [-4, -1, 0]], "nearest_image_Å": 13.2}, "run_times": ["r²SCAN relaxation in VASP, with core levels and a triplet's single point (168 atoms): 469 s on 16 vCPUs (Intel Xeon).", "r²SCAN relaxation of the perfect cell in VASP, with core levels and Bader charges (168 atoms): 447 s on 16 vCPUs (AMD EPYC).", "r²SCAN single point in VASP, and its Bader charges in critic2, 2 runs (168 atoms): 265 to 342 s each on 16 vCPUs (AMD EPYC).", "r²SCAN single points without a core hole and with each, in VASP, from a semilocal warm-up, 3 runs (168 atoms): 382 to 839 s each on 16 vCPUs (AMD EPYC).", "HSE06 single point without a core hole, in VASP, from a semilocal warm-up, 2 runs (168 atoms): 684 to 787 s each on 16 vCPUs (Intel Xeon).", "HSE06 single point with a core hole, in VASP, from a semilocal warm-up, 5 runs (168 atoms): 758 to 1,081 s each on 16 vCPUs (AMD EPYC, Intel Xeon).", "PBEsol single points without a core hole and with each, in VASP, from a semilocal warm-up, 3 runs (168 atoms): 148 to 358 s each on 16 vCPUs (AMD EPYC, Intel Xeon).", "PBEsol single point without a core hole, in VASP, from a semilocal warm-up (168 atoms): 168 s on 16 vCPUs (AMD EPYC)."]}